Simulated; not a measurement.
{"defect": "a vacancy of O", "passivant": "H and F", "place": "1.1 Å into the β-Ga₂O₃ from interface 1, β-Ga₂O₃(-201) under amorphous Al₂O₃", "stack": "amorphous Al₂O₃ on β-Ga₂O₃(-201)", "series": ["the passivants of one O vacancy (at O145, a vacancy of O) in a stack of amorphous Al₂O₃ on β-Ga₂O₃(-201), by the passivant"], "model": "The clean cell has 270 atoms and is 10.6 × 10.6 Å in the plane. It repeats 14 Å of β-Ga₂O₃ and 11 Å of amorphous Al₂O₃, with no vacuum. The periodic stack has 14 Å of β-Ga₂O₃(-201), at its own lattice, and 11 Å of amorphous Al₂O₃, with two abrupt interfaces and no hydrogen. The glass was melted and quenched between the crystal's faces, with springs to keep the crystal whole, on the learned potential NEP89, and then annealed on the learned potential PET-MAD, while a restraint kept the layers from polarising along the normal. This one was chosen from 8 that r²SCAN relaxed, by their energies, gaps, built-in fields and odd coordinations. r²SCAN aged it by keeping whichever of 350 local disturbances lowered it, and relaxed its atoms and its period. It keeps a mean in-plane tension of 4 GPa, the interfaces' own included. It is one model of many possible local structures. The Al₂O₃ has partly ordered, following the crystal, with its O in five planes, so it is no true glass, though its band edges are taken as the glass's.", "method": "Plane-wave PAW DFT in our DFT code, with waves that fade out about a cutoff of 510 eV and end at 561, the one k-point (¼, ¼, ¼) and 0.01 eV of Gaussian smearing. The meta-GGA r²SCAN and the screened hybrid HSE06 each relaxed all the atoms, at a fixed lattice. The learned potential PET-MAD, which knows no charge, relaxed 52 starts of the bare defect and 114 with the passivant, and proposed their forms. Rough neutral single points, and then the relaxed states' orbitals, suggested which charges could be stable with the Fermi level between about 0.0 and 4.4 eV on HSE06's scale below. No charge past ±4 was tried, nor past ±2 in a cell that differs from the clean one only by an O atom or an added H. r²SCAN relaxed the likeliest forms, and any that were built by rule, with the charge +2, +1, 0 or −1 when bare and +2, +1 or 0 with the passivant. In each charge that the bare defect or the passivated one held, it also relaxed any new form among the lowest two that another learned potential found from those forms and 32 or more distortions. For the bare and the passivated defect that search had two rounds, whose starts and forms are counted together, repeats included. The second had more and other distortions, and handed up to twice as many forms to r²SCAN. HSE06 relaxed the lowest of them, and further starts. Each charge's lowest state was then solved again with a free spin and a search for lower electronic states. A charge counts only if it stays at the defect, and its periodic images are removed by this study's own solution of Komsa and Pasquarello's model for layered dielectrics. The single points are only of the charges that HSE06 holds. So small a cell can't show a shallow level. A layer's band edges are calculated apart, in the same functional on a k-mesh, and lined up by the potential at its inner atoms. They are the bulk material's, and lack a thin layer's confinement, though a monolayer's are those of the lone sheet. A crystal's have r²SCAN's shift from spin–orbit coupling, which nothing else has, and a glass's lie in the tails of its bands. No energy has vibrations or temperature.", "known_errors": "Against 10 measured activation energies of H₂'s reaction with dangling bonds and of the H's loss, with zero-point terms, HSE06 was 0.35 eV off on average (16% of their size). That missed our marks, but beat predicting no change between like cases. The others' mean misses were: HISS 0.36 eV (17%), r²SCAN 0.39 eV (18%). At the Si and Ge of a channel, its barriers counted from H₂ in the gas were on average 0.33 eV too low (21%), and its energies to free an H atom 0.48 eV too high (18%). Some of the measured barriers count from H₂ dissolved in the oxide, which could move that first error by 0.1 eV (6%) either way. Those are all in Si, SiGe, SiC or SiO₂, and no other material's, passivant's or step's energy was checked. r²SCAN's anharmonic X–H stretches were on average 2.6% from 12 measured ones, some of them on free surfaces. That failed our check, as it did no better between like cases than predicting no change. Against 10 measured levels of dangling bonds at Si and SiC under SiO₂, HSE06 was 0.58 eV off on average (28% of the gap). That failed our check, as it did no better between like cases than predicting no change. On Si its +1/0 levels were on average 0.31 eV too low (28%), and its 0/−1 levels 0.13 eV too high (12%). On SiC those of a C adatom over a second-layer C, which may not be the measured centre, were 2.01 eV too high (62%). Against 46 measured levels of main-group defects in bulk crystals, placed in the middle of such stacks' channels, HSE06 gave a value for 43, and was 0.13 eV off on average (7% of the gap). That missed our marks, but beat predicting no change between like cases. Against 24 measured levels of transition metals placed likewise, HSE06 was 0.18 eV off on average (13% of the gap). That passed our check. Against 9 measured levels in insulators, which are less surely assigned, HSE06 gave a value for 7, and was 0.54 eV off on average (8% of the insulator's calculated gap), mostly too low. That missed our marks, but beat predicting no change between like cases. Against 36 measured valence offsets at insulators, HSE06 was 0.73 eV off on average (36% of their size), mostly too low. That missed our marks, but beat predicting no change between like cases. HSE06's isotropic hyperfine couplings were a median of 22% from 9 measured ones. That missed our marks, but beat predicting no change between like cases. This stack's HSE06 barrier for holes from β-Ga₂O₃ into amorphous Al₂O₃, as a mean over its interfaces, is 0.77 eV (14% of the latter layer's calculated gap) under the median of 3 laboratories' measurements, which span 0.8 eV. A 4×4 k-mesh moved r²SCAN's formation energies of seven defects by up to 0.03 eV (about 1%) in a stack on Si that is 12 Å wide, and a Si vacancy's by 0.18 eV (about 5%) in one of 11 Å. The search for forms had one round unless the method says two, and it can miss a lower one, above all in a glass. After one round, a harder search put some charge over 0.1 eV lower in r²SCAN in 18 of 70 random defects, by 0.55 eV on average (19% of those formation energies) and up to 1.3. After two, a third round did so in 8 of 50 others, by 0.47 eV on average (23% of those formation energies) and up to 1.0. A state with fewer than two unpaired electrons had our DFT code's light search for lower electronic states, and its standard one lowered none of 180 such states. In 139 defects, VASP's r²SCAN levels on the same structures differed by 0.02 eV on average (0.8% of the first layer's HSE06 gap). In 73 cases drawn at random, a wider search from another seed found a passivated form over 0.1 eV lower in r²SCAN for 21, by up to 3.44 eV (74% of its binding energy). In 69 cases, VASP's r²SCAN binding energy on the same structures differed by 0.03 eV on average (0.5%).", "notes": ["In HSE06 the valence band of amorphous Al₂O₃ reaches into the gap of β-Ga₂O₃, to 0.68 eV, so a level or a Fermi level under that lies in that band.", "With the passivant: Other charges were tried only in r²SCAN, which gave none that HSE06 took up. This cell can't show a shallow level.", "With the passivant: In charge +2 it lies 2.4 Å into the β-Ga₂O₃ from interface 1, β-Ga₂O₃(-201) under amorphous Al₂O₃."], "conventions": "Edges, levels and orbitals count from each functional's own valence edge of β-Ga₂O₃, where that layer comes nearest to the bare defect. A built-in field makes that edge vary with depth, which moves any energy that changes the charge. A binding energy is what it takes to remove the passivant, and a reaction energy is negative where passivation gives energy off. An energy at an edge or at mid-gap has the Fermi level there in β-Ga₂O₃, and each defect in its lowest held charge. Atoms keep their numbers in the clean stack, added ones follow those, and z runs across the layers. Each near atom is at its periodic image nearest the defect, so a bond may cross the cell's edge. An IAO charge is an atom's charge in our DFT code's intrinsic atomic orbitals.", "band_edges_eV": {"HSE06": {"β-Ga₂O₃": {"valence": 0.0, "conduction": 4.19}, "amorphous Al₂O₃": {"valence": 0.68, "conduction": 6.12}}, "HISS": {"β-Ga₂O₃": {"valence": 0.0, "conduction": 5.35}, "amorphous Al₂O₃": {"valence": 0.75, "conduction": 7.25}}, "TASK": {"β-Ga₂O₃": {"valence": 0.0, "conduction": 4.22}, "amorphous Al₂O₃": {"valence": 0.74, "conduction": 6.85}}, "r²SCAN": {"β-Ga₂O₃": {"valence": 0.0, "conduction": 3.02}, "amorphous Al₂O₃": {"valence": 0.68, "conduction": 5.05}}, "G₀W₀ from HSE06, in the bulk crystal, on HSE06's scale, with no like correction to the defect's levels": {"known_error": "G₀W₀'s edges aren't shown to be better than the hybrids'. It has no vertex terms or vibrations, its gap of Si is 1.41 eV, or 26% over the 1.12 measured at room temperature, and a start from r²SCAN made seven crystals' gaps 6 to 15% narrower.", "β-Ga₂O₃": {"valence": -1.09, "conduction": 4.38}}}, "binding_energy_eV": {"against a free H atom and a free F atom": {"with both in charge +2": {"HSE06": 8.46, "HISS": 8.68, "r²SCAN": 8.88}, "at the valence edge": {"HSE06": 8.46, "HISS": 8.68, "r²SCAN": 8.88}, "at mid-gap": {"HSE06": 8.46, "HISS": 8.68, "r²SCAN": 8.73}, "at the conduction edge": {"HSE06": 4.83, "HISS": 4.22, "r²SCAN": 5.71}}}, "reaction_energy_at_mid-gap_eV": {"exchanging atoms with H₂ molecules and F₂ molecules": {"HSE06": -5.42, "HISS": -5.77, "r²SCAN": -5.54}, "from HF": {"HSE06": -2.51, "HISS": -2.73, "r²SCAN": -2.73}}, "effect on the gap of β-Ga₂O₃": {"bare, it has a deep level in the gap; with the passivant, it has the charge +2 across the gap, as a fixed charge or an ionised donor": ["HSE06", "HISS", "r²SCAN"]}, "lowest_held_charges_as_the_Fermi_level_rises_through_that_gap": {"bare": {"HSE06": ["+2", "0"], "HISS": ["+2", "0"], "TASK": ["+2", "0"], "r²SCAN": ["+2", "0"]}, "passivated": {"HSE06": ["+2"], "HISS": ["+2"], "r²SCAN": ["+2"]}}, "charge_transition_levels_eV": {"bare": {"+2/+1, which are never the lowest together in HSE06": {"HSE06": 2.77, "HISS": 3.54, "TASK": 1.89, "r²SCAN": 1.73}, "+2/0": {"HSE06": 2.38, "HISS": 3.12, "TASK": 1.57, "r²SCAN": 1.44}, "+1/0, which are never the lowest together in HSE06": {"HSE06": 1.99, "HISS": 2.71, "TASK": 1.25, "r²SCAN": 1.14}}, "passivated": "No deep level was found."}, "agreement_of_the_functionals": {"spread_of_the_binding_energy_at_mid-gap": "0.27 eV, or 3% of HSE06's binding energy", "all_give_the_reaction_with_the_elements_one_sign": true, "all_give_one_effect_on_the_gap": true}, "bare_at_mid-gap_in_HSE06": [{"charge": "+2", "net_spin_moment_mu_B": 0, "atoms": [{"atom": "Ga56", "bonds_angstrom": {"O137": 1.758, "O233": 1.794, "O144": 1.842, "O251": 2.114}, "bond_angles_degrees": [91.2, 91.7, 104.8, 109.4, 122.6, 136.9], "iao_charge": 1.15, "iao_charge_in_the_clean_stack": 1.14}, {"atom": "Ga57", "bonds_angstrom": {"O136": 1.759, "O266": 1.797, "O150": 1.884, "O221": 2.126}, "bond_angles_degrees": [91.0, 94.3, 101.3, 104.7, 125.1, 143.8], "iao_charge": 1.16, "iao_charge_in_the_clean_stack": 1.15}, {"atom": "Ga47", "bonds_angstrom": {"O103": 1.884, "O112": 1.885, "O105": 1.89, "O129": 2.035, "O121": 2.056}, "iao_charge": 1.16, "iao_charge_in_the_clean_stack": 1.12}, {"atom": "Al179", "bonds_angstrom": {"O269": 1.847, "O264": 1.867, "O233": 1.887, "O210": 1.904, "O261": 1.92}, "iao_charge": 1.28, "iao_charge_in_the_clean_stack": 1.28}, {"atom": "O251", "bonds_angstrom": {"Al180": 1.807, "Al154": 1.851, "Ga56": 2.114}, "bond_angles_degrees": [114.6, 116.0, 122.4], "iao_charge": -0.84, "iao_charge_in_the_clean_stack": -0.9}, {"atom": "Al193", "bonds_angstrom": {"O246": 1.831, "O232": 1.882, "O264": 1.94, "O261": 1.942, "O266": 2.017}, "iao_charge": 1.29, "iao_charge_in_the_clean_stack": 1.28}, {"atom": "O221", "bonds_angstrom": {"Al161": 1.838, "Al165": 1.838, "Ga57": 2.126}, "bond_angles_degrees": [113.1, 113.7, 122.3], "iao_charge": -0.84, "iao_charge_in_the_clean_stack": -0.89}], "distances_across_the_defect_angstrom": {"Ga56–Ga57": 4.12, "Ga56–Ga47": 4.33, "Ga57–Ga47": 4.44}, "new_bonds_angstrom": {"Ga56–O251": 2.11, "Ga57–O221": 2.13}, "broken_bonds_angstrom": {"Al179–O251": 2.36, "Al193–O221": 2.39}, "largest_move_of_a_host_atom_angstrom": {"within 5 Å": 0.97, "beyond": 0.15}, "included_correction_for_periodic_images_eV": 0.25}], "passivated_in_HSE06": [{"charge": "+2", "net_spin_moment_mu_B": 0, "atoms": [{"atom": "H271", "bonds_angstrom": {"O73": 0.968}, "iao_charge": 0.38}, {"atom": "F272", "bonds_angstrom": {"Ga56": 1.957, "Ga57": 1.957, "Ga47": 2.179}, "bond_angles_degrees": [114.6, 121.4, 123.9], "iao_charge": -0.42}, {"atom": "Ga56", "bonds_angstrom": {"O137": 1.776, "O233": 1.788, "O144": 1.805, "F272": 1.957}, "bond_angles_degrees": [96.3, 101.1, 108.9, 109.2, 111.4, 127.2], "iao_charge": 1.19, "iao_charge_in_the_clean_stack": 1.14}, {"atom": "Ga57", "bonds_angstrom": {"O136": 1.782, "O266": 1.796, "O150": 1.816, "F272": 1.957}, "bond_angles_degrees": [99.7, 99.8, 106.4, 109.5, 109.6, 128.6], "iao_charge": 1.2, "iao_charge_in_the_clean_stack": 1.15}, {"atom": "Ga47", "bonds_angstrom": {"O112": 1.911, "O105": 1.915, "O103": 1.921, "O129": 2.037, "O121": 2.075, "F272": 2.179}, "iao_charge": 1.14, "iao_charge_in_the_clean_stack": 1.12}], "distances_across_the_defect_angstrom": {"Ga56–Ga57": 3.29, "Ga56–Ga47": 3.61, "Ga57–Ga47": 3.65}, "new_bonds_angstrom": {"Ga47–F272": 2.18, "Ga56–F272": 1.96, "Ga57–F272": 1.96, "O73–H271": 0.97}, "largest_move_of_a_host_atom_angstrom": {"within 5 Å": 0.23, "beyond": 0.07}, "included_correction_for_periodic_images_eV": 0.24, "near_atoms_angstrom": {"O103": [-0.02, 0.65, -0.87], "Ga47": [-1.67, 0.2, 0.01], "F272": [-0.48, -1.06, 1.33], "Ga41": [1.14, -0.56, -1.67], "Ga46": [0.58, 2.23, 0.15], "Ga56": [1.32, -0.53, 1.89], "O144": [1.66, 1.14, 1.28], "O121": [-1.16, 1.84, 1.16], "O105": [-2.16, -1.43, -0.88], "O137": [2.31, -1.74, 1.04], "O112": [-2.8, 1.39, -0.96], "H271": [1.05, 2.01, -2.6], "O129": [-3.31, -0.23, 1.14], "Ga57": [-1.04, -2.83, 1.96], "O106": [2.09, 2.76, -0.98], "O111": [-0.64, 3.47, -0.88], "O63": [1.21, -0.58, -3.53], "O233": [0.97, -0.46, 3.64], "O255": [-1.77, 0.31, 3.39], "O136": [0.13, -3.84, 1.08], "Ga45": [3.34, 1.59, -1.69], "O73": [0.59, 2.24, -3.42], "O150": [-2.7, -3.1, 1.29], "Ga37": [-0.67, 3.52, -2.72], "O266": [-1.15, -2.5, 3.72], "Ga32": [0.0, 0.54, -4.62], "O69": [3.37, 1.51, -3.56], "Ga31": [2.3, 2.77, -4.69]}}], "hydrogen's_vibrations_in_r²SCAN": {"charge": "+2", "stretches_with_only_that_bond's_atoms_moving_per_cm": [{"bond": "O73–H271", "length_angstrom": 0.971, "with_H": {"harmonic": 3626, "anharmonic_fundamental": 3424}, "with_D": {"harmonic": 2639, "anharmonic_fundamental": 2532}}]}, "higher_forms_with_the_passivant": {"charge +2": {"r²SCAN": [{"eV_higher": 0.08, "net_spin_moment_mu_B": 0, "new_bonds_angstrom": {"Ga47–F272": 2.17, "Ga56–F272": 1.95, "Ga57–F272": 1.97, "O106–H271": 0.97}}, {"eV_higher": 0.24, "net_spin_moment_mu_B": 0, "new_bonds_angstrom": {"Ga47–F272": 2.12, "Ga56–F272": 1.98, "Ga57–F272": 1.97, "O105–H271": 0.98}}, {"eV_higher": 0.28, "net_spin_moment_mu_B": 0, "new_bonds_angstrom": {"Ga47–F272": 2.12, "Ga56–F272": 1.97, "Ga57–F272": 1.99, "O103–H271": 0.97}}]}}, "charges_tried_and_not_held_with_the_passivant": {"r²SCAN": {"+1": "an electron lay in the stack's own empty states, wholly or in part", "0": "an electron lay in the stack's own empty states, wholly or in part"}}, "run_times": ["r²SCAN relaxation in our DFT code, 16 runs (269 to 270 atoms): 60 to 595 s each on 16 vCPUs (AMD EPYC, Intel Xeon, Intel Xeon 6975P-C, Intel Xeon Platinum 8259CL).", "search of the defect's forms with the learned potential PET-MAD, 4 runs (269 to 271 atoms): 170 to 580 s each on 16 vCPUs (AMD EPYC, Intel Xeon).", "r²SCAN single point with a search for lower states in our DFT code, 4 runs (269 to 270 atoms): 108 to 501 s each on 16 vCPUs (AMD EPYC).", "r²SCAN rough single points on the proposed forms in our DFT code, 14 runs (269 to 271 atoms): 44 to 197 s each on 16 vCPUs (AMD EPYC, AMD EPYC 9755, Intel Xeon 6975P-C).", "relaxations with a learned potential, and not DFT, 8 runs (269 to 271 atoms): 8 to 21 s each on one shared H100.", "HSE06 relaxation in our DFT code, 5 runs (269 to 270 atoms): 278 to 1,339 s each on 16 vCPUs (AMD EPYC, AMD EPYC 9755, Intel Xeon, Intel Xeon 6975P-C).", "HSE06 single point with a search for lower states in our DFT code, 4 runs (269 to 270 atoms): 558 to 2,534 s each on 32 vCPUs (AMD EPYC, AMD EPYC 9755).", "HISS single point with a search for lower states in our DFT code, 4 runs (269 to 270 atoms): 734 to 2,176 s each on 32 vCPUs (AMD EPYC, Intel Xeon).", "TASK single point with a search for lower states in our DFT code, 4 runs (269 to 270 atoms): 107 to 313 s each on 16 vCPUs (AMD EPYC, Intel Xeon).", "r²SCAN relaxation in our DFT code, 15 runs (271 atoms): 11 to 21 s each on one H100.", "r²SCAN single point with a search for lower states in our DFT code (271 atoms): 13 s on one H100.", "HSE06 relaxation in our DFT code (271 atoms): 19 s on one H100.", "HSE06 single point with a search for lower states in our DFT code (271 atoms): 36 s on one H100.", "HISS single point with a search for lower states in our DFT code (271 atoms): 52 s on one H100.", "r²SCAN displacements of hydrogen in our DFT code (271 atoms): 452 s on 16 vCPUs (AMD EPYC 9755)."]}